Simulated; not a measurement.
{"formula": "Rb2Zn2OS2", "space_group": "C2/m", "property": "orbital make-up of the electronic states", "method": {"name": "r²SCAN, with Löwdin's projections of the states", "program": "our DFT code", "known_error": "In our tests on 61 crystals, our DFT code and VASP agreed within 0.05 eV on a centre and 1 point on a share nine times in ten, but another choice of orbitals often changes a share by 10 to 60% of itself, and typically moves a centre by 0.1 eV, or by 0.3 for an early metal's d and 0.7 for a metal's p."}, "notes": ["Our DFT code projects the states on free atoms' orbitals, made orthogonal by Löwdin's method, and our own script averages over energy, so counts and shares are approximate.", "A shell's centre is the mean energy of the middle 80% of its filled states, over all its element's atoms, and its marks are the means around their 10% and 90% points. Its count includes its share of the bonds, so a formally empty shell has one too.", "What a shell has below the lowest energy that is counted, as in the 2s bands of N, O and F, is left out, so its count can be short.", "In our tests against measurement (in arXiv:1505.05245 and arXiv:2007.11150), r²SCAN put the d states of Zn and Cd 1.6 to 3.2 eV too high.", "Energies are from the valence-band top, and states are counted down to −12 eV, or −17 for Rb 4p and Zn 3d. A shell may have gaps between its marks, so its centre is a mean and needn't be a level. Weight in a distant band can pull a mark far out, and the centre too.", "The shares of the highest filled and the lowest empty state are means over any states that are degenerate with them. Those within 0.3 eV can differ, since a flatter band nearby can outweigh that state.", "These states are calculated without spin–orbit coupling, which would split Rb 4p.", "The remaining notes are on the crystal's structure and ground state.", "The gap in r²SCAN is typically 20 to 30% too narrow, by our tests."], "caution": "Some of these results are doubtful; see the notes after them.", "structure": {"cell": {"a": 12.034, "b": 3.921, "c": 7.642, "beta": 121.25}, "sites": [["Rb", "4i", 0.445, 0, 0.685], ["Zn", "4i", 0.1746, 0, 0.0655], ["O", "2a", 0, 0, 0], ["S", "4i", 0.2017, 0, 0.767]], "relaxed_in": "r²SCAN", "starting_structure": "a calculated one from the Alexandria database"}, "values": {"filled_shells": {"Rb 4p": {"electrons_per_atom": 6.0, "centre_eV": -10.21, "lower_mark_eV": -10.5, "upper_mark_eV": -10.0}, "Zn 3d": {"electrons_per_atom": 9.9, "centre_eV": -5.64, "lower_mark_eV": -6.1, "upper_mark_eV": -4.6}, "O 2p": {"electrons_per_atom": 5.4, "centre_eV": -1.5, "lower_mark_eV": -5.3, "upper_mark_eV": -0.4}, "S 3p": {"electrons_per_atom": 5.3, "centre_eV": -1.85, "lower_mark_eV": -4.5, "upper_mark_eV": -0.4}}, "shares_within_0.3_eV_of_the_valence_band_top_percent": {"S 3p": 54, "O 2p": 36, "Zn 3d": 7, "the rest": 2}, "shares_within_0.3_eV_of_the_conduction_band_bottom_percent": {"S 3p": 7, "O 2p": 1, "the rest": 92}, "shares_of_the_highest_filled_state_percent": {"S 3p": 58, "O 2p": 33, "Zn 3d": 8, "the rest": 1}, "shares_of_the_lowest_empty_state_percent": {"S 3p": 4, "the rest": 96}}, "ground_state": {"method": "r²SCAN", "program": "our DFT code", "energy_above_hull_meV_per_atom": 27, "magnetic_order": "none"}, "notes_on_the_results": {"notes": ["The highest energy at which Rb 4p holds most of the states is −9.88 eV, and the next band begins 3.50 eV above that.", "The rest of the states lies in shells that aren't named, such as most elements' outer s, or in no orbital, as between the atoms. At the conduction-band bottom it is so large that the named shells are a poor description. Most metals' empty p shells aren't projected on, so their neighbours' counts and shares take in part of that weight."]}, "run_times": {"this_property": ["Our DFT code, r²SCAN single point with density of states (7 atoms, 7×7×7 k-mesh, 16×16×16 k-mesh for the density of states): 61 s on 16 vCPUs (Intel Xeon)."]}}